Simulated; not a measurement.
{"formula": "Ba3(PSe4)(PO4)", "space_group": "P-1", "property": "Bader charges", "method": {"name": "r²SCAN, with Bader's analysis of the density", "program": "our DFT code", "known_error": "In our tests on over 100 crystals, our DFT code's and VASP's mean charges of an element differed by 0.01 e in the median, and by about 0.3 e at most, in perchlorates, where our DFT code's match a calculation with all the electrons."}, "notes": ["Sites are numbered by element in the order of the structure's list, and are given only where an element's atoms differ by 0.05 e or more.", "A Bader charge is not an oxidation state: in a salt it's usually smaller, and in an alloy it also counts how the atoms share the space.", "Our own script averages the atoms' charges, and gives any maximum of the density on a bond between two like atoms of a non-metal or metalloid to those atoms.", "The remaining notes are on the crystal's structure and ground state.", "The gap in r²SCAN is typically 20 to 30% too narrow, by our tests."], "structure": {"cell": {"a": 6.838, "b": 7.162, "c": 12.753, "alpha": 82.3, "beta": 78.69, "gamma": 80.84}, "sites": [["Ba", "2i", 0.0407, 0.1851, 0.3512], ["Ba", "2i", 0.291, 0.7293, 0.113], ["Ba", "2i", 0.3534, 0.3171, 0.623], ["P", "2i", 0.1395, 0.6953, 0.3858], ["P", "2i", 0.394, 0.803, 0.8076], ["O", "2i", 0.0474, 0.1729, 0.5625], ["O", "2i", 0.0697, 0.5597, 0.3208], ["O", "2i", 0.254, 0.5946, 0.4744], ["O", "2i", 0.2801, 0.8203, 0.3054], ["Se", "2i", 0.2002, 0.0564, 0.8661], ["Se", "2i", 0.2458, 0.5465, 0.8578], ["Se", "2i", 0.3416, 0.2342, 0.1121], ["Se", "2i", 0.466, 0.8367, 0.6305]], "relaxed_in": "r²SCAN", "starting_structure": "a calculated one from the Materials Project"}, "values": {"mean_charges_e": {"Ba": 1.59, "P": 2.2, "O": -1.59, "Se": -0.7}, "charges_of_unlike_sites_e": {"P1": 3.85, "P2": 0.54}, "mean_basin_volumes_Å3": {"Ba": 26.2, "P": 8.6, "O": 16.2, "Se": 35.0}}, "ground_state": {"method": "r²SCAN", "program": "our DFT code", "energy_above_hull_meV_per_atom": 0, "magnetic_order": "none"}, "run_times": {"this_property": ["Our DFT code, r²SCAN single point with Bader charges (26 atoms, 72 k-points): 36 s on 16 vCPUs (Intel Xeon)."]}}